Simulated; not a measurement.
{"formula": "Rb2Bi2(SeO3)3F2", "space_group": "Cm", "property": "spin–orbit splittings at the band edges", "method": {"name": "r²SCAN with spin–orbit coupling", "program": "dft", "known_error": "In our tests on 11 semiconductors with no atom heavier than tellurium, r²SCAN's split-off energies were typically 5% under the measured ones (in Carrier and Wei, arXiv:cond-mat/0403409), while its gaps are usually too narrow, and its spin splittings have had only one test against measurement (Sakano et al., arXiv:1205.3005)."}, "notes": ["The bands, and so the gap, were made self-consistent with spin–orbit coupling, with no atom moved.", "Coordinates of k are in the reciprocal axes of the conventional cell.", "The remaining notes are on the crystal's structure and ground state.", "With spin–orbit coupling a gap in r²SCAN is usually too narrow, so it needn't be nearer the real one than the gap without."], "values": {"r²SCAN_gap_without_the_coupling_eV": 3.79, "r²SCAN_gap_with_the_coupling_eV": 3.1, "valence_top_at": "Γ", "conduction_bottom_at": "near k = (0.96, 0, 0.12)", "valence_spin_splitting_meV": 0, "valence_spin_splitting_coefficient_α_eV_Å": 0.05, "conduction_spin_splitting_meV": 130, "conduction_spin_splitting_coefficient_α_eV_Å": 0.69}, "structure": {"cell": {"a": 13.189, "b": 5.971, "c": 7.719, "beta": 92.91}, "sites": [["Rb", "2a", 0, 0, 0], ["Rb", "2a", 0.4246, 0, 0.3419], ["Bi", "2a", 0.1151, 0, 0.5226], ["Bi", "2a", 0.7115, 0, 0.1821], ["Se", "2a", 0.3088, 0, 0.8973], ["Se", "2a", 0.6117, 0, 0.7498], ["Se", "2a", 0.8432, 0, 0.5623], ["O", "2a", 0.1878, 0, 0.8135], ["O", "2a", 0.5843, 0, 0.9635], ["O", "2a", 0.9415, 0, 0.4246], ["O", "4b", 0.0378, 0.2849, 0.6683], ["O", "4b", 0.2723, 0.2842, 0.4775], ["O", "4b", 0.3092, 0.2237, 0.0357], ["F", "4b", 0.0973, 0.2522, 0.2669]], "relaxed_in": "r²SCAN", "starting_structure": "a measured one from the Crystallography Open Database"}, "ground_state": {"method": "r²SCAN", "program": "dft", "energy_above_hull_meV_per_atom": 0, "magnetic_order": "none"}, "notes_on_the_results": {"notes": ["Without the coupling, neither edge is a threefold level that lies clear of the other bands, so no split-off energy is given.", "Spins at the valence edge: the band's two branches lie within 1 meV of each other. Near Γ they part by 2αk, with a linear coefficient α of 0.05 eV Å along [0 1 0] and next to nothing across it. The spins keep mostly to one axis, roughly along [0 0 1]. Their component along it makes up 95% of their squared length, with each direction of k weighted by its splitting squared. Rashba's pattern makes up 52% of the spins' squared length, with the same weights.", "Spins at the conduction edge: the band's two branches lie 133 meV apart. The edge lies 0.103 Å⁻¹ from the zone-boundary point k = (1, 0, 0), where time reversal makes them meet, and 37 meV lower than the band there. Near that point they part by 2αk, with a linear coefficient α of 0.69 eV Å roughly along [0 0 1], 0.30 along [0 1 0], and next to nothing at right angles to both. The spins mix Rashba's pattern with Dresselhaus's. Their component along any one axis makes up at most 90% of their squared length, with each direction of k weighted by its splitting squared. But the spin–orbit field that splits the branches keeps less to one axis than the spins do, since they follow it more fully along some axes than along others. The field's share, which is the largest α² over the sum of α² along α's three principal axes, is 84%, and counts as the overall share. Rashba's pattern makes up 80% of the spins' squared length, with the same weights.", "The remaining notes are on the crystal's structure and ground state.", "Without spin–orbit coupling, a wide gap in r²SCAN of an oxide of Bi is typically within about 10% of the measured edge of absorption."]}, "run_times": {"this_property": ["r²SCAN+SOC single point with band energies (18 atoms, 36 k-points, with a search for the band edges over many further k-points): 74 s on 16 vCPUs (AMD EPYC)."]}}